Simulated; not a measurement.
{"formula": "Cu3Co3S8", "space_group": "R-3m", "property": "orbital make-up of the electronic states", "method": {"name": "r²SCAN, with Löwdin's projections of the states", "program": "our DFT code", "known_error": "In our tests on 61 crystals, our DFT code and VASP agreed within 0.05 eV on a centre and 1 point on a share nine times in ten, but another choice of orbitals often changes a share by 10 to 60% of itself, and typically moves a centre by 0.1 eV, or by 0.3 for an early metal's d and 0.7 for a metal's p."}, "notes": ["Our DFT code projects the states on free atoms' orbitals, made orthogonal by Löwdin's method, and our own script averages over energy, so counts and shares are approximate.", "A shell's centre is the mean energy of the middle 80% of its filled states, over all its element's atoms, and its marks are the means around their 10% and 90% points. Its count includes its share of the bonds, so a formally empty shell has one too.", "Energies are from the Fermi level, and states are counted down to −12 eV, or −17 for S 3p. A shell may have gaps between its marks, so its centre is a mean and needn't be a level. Weight in a distant band can pull a mark far out, and the centre too.", "Densities of states are of both spins, and are converged to about 5%, except beside narrow peaks and in dips. Those at the Fermi level are averaged over about 0.1 eV, so beside a steep edge they take in its tail.", "The rest of the states lies in shells that aren't named, such as most elements' outer s, or in no orbital, as between the atoms. Most metals' empty p shells aren't projected on, so their neighbours' counts and shares take in part of that weight."], "structure": {"cell": {"a": 6.663, "c": 16.763}, "sites": [["Cu", "3a", 0, 0, 0], ["Cu", "6c", 0, 0, 0.3736], ["Co", "9d", 0.5, 0, 0.5], ["S", "6c", 0, 0, 0.2378], ["S", "18h", 0.1533, 0.8467, 0.0911]], "relaxed_in": "r²SCAN", "starting_structure": "a calculated one from the Alexandria database"}, "values": {"filled_shells": {"Cu 3d": {"electrons_per_atom": 9.5, "centre_eV": -3.11, "lower_mark_eV": -4.9, "upper_mark_eV": -1.6}, "Co 3d": {"electrons_per_atom": 7.6, "centre_eV": -2.0, "lower_mark_eV": -4.5, "upper_mark_eV": -0.7}, "S 3p": {"electrons_per_atom": 4.6, "centre_eV": -3.97, "lower_mark_eV": -6.3, "upper_mark_eV": -1.0}}, "states_at_the_fermi_level_per_eV_per_atom": 0.51, "mean_states_per_eV_per_atom_in_ranges_from_the_fermi_level": {"−1.5 to 0 eV": 0.91, "−0.3 to 0 eV": 0.64, "0 to 0.3 eV": 0.4, "0 to 1.5 eV": 0.33}, "shares_at_the_fermi_level_percent": {"S 3p": 60, "Cu 3d": 18, "Co 3d": 18, "the rest": 4}, "states_at_the_fermi_level_per_eV_per_atom_of_its_element": {"Cu 3d": 0.43, "Co 3d": 0.43, "S 3p": 0.53}}, "ground_state": {"method": "r²SCAN", "program": "our DFT code", "energy_above_hull_meV_per_atom": 35, "magnetic_order": "none"}, "notes_on_the_results": {"notes": ["Within 1.5 eV of the Fermi level the density of states, per eV and atom and averaged over about 0.1 eV, is highest (1.75) at −1.25 eV. It stays above half of that from −1.63 to −0.83 eV, which reaches beyond those 1.5 eV. Within 1.5 eV of the Fermi level it is lowest (0.089) at +0.85 eV."]}, "run_times": {"this_property": ["Our DFT code, r²SCAN single point with density of states (14 atoms, 7×7×7 k-mesh, 12×12×12 k-mesh for the density of states): 26 s on 16 vCPUs (AMD EPYC)."]}}